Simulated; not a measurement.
{"formula": "La8MgHf4O20", "space_group": "Pm", "property": "effective masses", "method": {"name": "r²SCAN without spin–orbit coupling or phonons, as the bare bands' conductivity masses, averaged over each edge's carriers at 300 K", "program": "The DFT code and BoltzTraP2 26.3.1"}, "notes": ["A carrier's mass is the harmonic mean over directions.", "The distance to the next band is the least at one k-point, among the states within 0.1 eV of the edge.", "Values are capped at 50 mₑ. A heavier mass is only rough, and the interpolation's noise can make it far too light.", "Coordinates of k are in the reciprocal axes of the conventional cell.", "The remaining notes are on the crystal's structure and ground state.", "The gap in r²SCAN is typically 20 to 30% too narrow, by our tests."], "caution": "Some of these results are doubtful; see the notes after them.", "values": {"electron_mass_mₑ": 4.2, "electron_masses_by_direction_mₑ": {"along b": 1.4, "at 6° from the normal to the ab plane": "over 50", "at 6° from a": "over 50"}, "electron_density_of_states_mass_mₑ": 6.2, "effective_density_of_conduction_states_at_300_K_per_cm3": 3.8e+20, "conduction_bottom_at": "zone-boundary point k = (0, 0.5, 0)", "distance_to_the_next_conduction_band_eV": 0.1, "hole_mass_mₑ": 4.2, "hole_masses_by_direction_mₑ": {"along b": 1.4, "along c": "over 50", "along a": "over 50"}, "hole_density_of_states_mass_mₑ": 5.2, "effective_density_of_valence_states_at_300_K_per_cm3": 3e+20, "valence_top_at": "zone-boundary point k = (0.5, 0.5, 0)", "distance_to_the_next_valence_band_eV": "over 3"}, "structure": {"cell": {"a": 11.243, "b": 3.935, "c": 11.992, "beta": 91.1}, "sites": [["La", "1a", 0, 0, 0], ["La", "1a", 0.0176, 0, 0.3407], ["La", "1a", 0.491, 0, 0.6284], ["La", "1a", 0.5196, 0, 0.288], ["La", "1b", 0.2413, 0.5, 0.7857], ["La", "1b", 0.258, 0.5, 0.1319], ["La", "1b", 0.7375, 0.5, 0.8166], ["La", "1b", 0.7496, 0.5, 0.4883], ["Mg", "1a", 0.7103, 0, 0.03], ["Hf", "1a", 0.4502, 0, 0.9569], ["Hf", "1a", 0.95, 0, 0.6758], ["Hf", "1b", 0.3066, 0.5, 0.4457], ["Hf", "1b", 0.7876, 0.5, 0.193], ["O", "1a", 0.116, 0, 0.7222], ["O", "1a", 0.1227, 0, 0.1624], ["O", "1a", 0.3647, 0, 0.8048], ["O", "1a", 0.3606, 0, 0.4527], ["O", "1a", 0.3798, 0, 0.112], ["O", "1a", 0.6158, 0, 0.8872], ["O", "1a", 0.6235, 0, 0.4732], ["O", "1a", 0.8564, 0, 0.1662], ["O", "1a", 0.8666, 0, 0.8272], ["O", "1a", 0.8992, 0, 0.5129], ["O", "1b", 0.1103, 0.5, 0.9628], ["O", "1b", 0.1421, 0.5, 0.3966], ["O", "1b", 0.351, 0.5, 0.6127], ["O", "1b", 0.3898, 0.5, 0.9559], ["O", "1b", 0.3898, 0.5, 0.298], ["O", "1b", 0.6186, 0.5, 0.6585], ["O", "1b", 0.6545, 0.5, 0.2971], ["O", "1b", 0.8033, 0.5, 0.0158], ["O", "1b", 0.8921, 0.5, 0.6733], ["O", "1b", 0.897, 0.5, 0.3251]], "relaxed_in": "r²SCAN", "starting_structure": "a calculated one from the Materials Project"}, "ground_state": {"method": "r²SCAN", "program": "dft", "energy_above_hull_meV_per_atom": 76, "magnetic_order": "none"}, "notes_on_the_results": {"notes": ["The conduction band comes within 0.02 eV of its bottom at the zone-boundary point k = (0.5, 0.5, 0) too.", "Electrons, whose edge lies at the zone-boundary point k = (0, 0.5, 0): 1.41 mₑ along b, 920 at 6° from the normal to the ab plane and 1600 at 6° from a, with a harmonic mean of 4.23. Their band comes within 0.02 eV of that edge at the zone-boundary point k = (0.5, 0.5, 0), where the gap counts as direct. Their density-of-states mass, with all bands and valleys, is 6.15 mₑ. At the edge's own wavevector, the next band lies 0.21 eV higher. Among the states within 0.1 eV of the edge, that vertical distance falls to about 0.10 eV.", "Holes, whose edge lies at the zone-boundary point k = (0.5, 0.5, 0): 1.45 mₑ along b, 58 along c and 1000 along a, with a harmonic mean of 4.24. Their density-of-states mass, with all bands and valleys, is 5.25 mₑ. At the edge's own wavevector, the next band lies 3.25 eV lower. Among the states within 0.1 eV of the edge, that vertical distance falls to about 3.12 eV.", "The remaining notes are on the crystal's structure and ground state.", "Learned potentials relaxed some other structures of this formula and put them higher, and DFT didn't calculate them, so one may still be lower."], "on_the_method": {"known_error": "We have no test on bands as narrow as its electrons' and holes', whose masses depend strongly on the functional, and whose real carriers often hop as small polarons."}}, "run_times": {"this_property": ["r²SCAN single point with band energies, 5 runs (33 atoms, 20 k-points): from 42 s (bands at 35 k-points) to 5.9 min (bands at 320 k-points) on 16 vCPUs (Intel Xeon), summing to 16 min.", "r²SCAN single point with band energies (33 atoms, 20 k-points, bands at 1 k-point): 25 s on 4 vCPUs (AMD EPYC).", "BoltzTraP2, band interpolation and Boltzmann transport (33 atoms, 5 bands, 384 irreducible k-points): 3 s on 4 vCPUs (AMD EPYC).", "Together these used 4.4 vCPU-hours."]}}